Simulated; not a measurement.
{"formula": "CaMn6GaGe5", "space_group": "P-6m2", "property": "magnetic ground state among collinear orders", "method": {"name": "r²SCAN", "program": "dft", "known_error": "On metals of V to Ni other than oxides and halides in our tests, it told rightly whether a magnet has a net moment or is an antiferromagnet in 82 of 96, made strong magnets' net moments 14% too large on average, and gave moments to 13 of 22 that have no magnetic order. Its competing phases and elements may have used any of our builds. Put on one zero, their energies agreed within 0.13 meV per atom in nine of ten, but about one magnetic run in fifty ended in another state."}, "notes": ["The moments are spins alone, and a site's is that within a sphere whose radius is about 0.4 of its atom's shortest bond.", "A label such as Ge1 counts that element's sites, in the structure's order.", "Plain r²SCAN's moments in the antiferromagnetic metals that we tested were about right where the measured ones are large, but 1 to 2 μB too high where those are about 2 μB or less. Plain r²SCAN also gives moments, small or large, to many metals that have no magnetic order.", "r²SCAN's large moments on Mn made several metals' volumes over 5% too large in our tests."], "caution": "Some of these results are doubtful; see the notes after them.", "structure": {"cell": {"a": 5.363, "c": 8.212}, "sites": [["Ca", "1a", 0, 0, 0], ["Mn", "6n", 0.5014, 0.4986, 0.2501], ["Ga", "1d", "1/3", "2/3", 0.5], ["Ge", "1c", "1/3", "2/3", 0], ["Ge", "1e", "2/3", "1/3", 0], ["Ge", "1f", "2/3", "1/3", 0.5], ["Ge", "2g", 0, 0, 0.3476]], "relaxed_in": "r²SCAN", "starting_structure": "a calculated one, made by putting other elements into a structure from the Materials Project or the Crystallography Open Database and relaxing it with the learned potential PET-OMat"}, "values": {"magnetic_order": "antiferromagnetic", "kind_of_order_is_decided_in_this_method": true, "net_moment_μB_per_formula_unit": 0.0, "site_moments_μB": {"Mn": [3.41, -3.41, 3.17, -3.17], "Ga": [0.12, -0.12], "Ge1": [0.15, -0.15], "Ge2": [0.07, -0.07], "Ge3": [0.08, -0.08], "Ge4": [0.04, -0.04]}, "list_of_orders": [{"order": "the ground state's order (spins opposed in 2/3 of the Mn–Mn pairs at 2.66 Å, none at 2.70 Å and none at 4.11 Å)", "energy_meV_per_magnetic_atom": -87}, {"order": "spins opposed in none of the Mn–Mn pairs at 2.66 Å, 2/3 at 2.70 Å and half at 4.11 Å", "energy_meV_per_magnetic_atom": -53}, {"order": "spins opposed in 2/3 of the Mn–Mn pairs at 2.66 Å, none at 2.70 Å and half at 4.11 Å", "energy_meV_per_magnetic_atom": -49}, {"order": "spins opposed in none of the Mn–Mn pairs at 2.66 Å, none at 2.70 Å and half at 4.11 Å", "energy_meV_per_magnetic_atom": -25}, {"order": "parallel spins", "energy_meV_per_magnetic_atom": 0}]}, "ground_state": {"method": "r²SCAN", "program": "dft", "energy_above_hull_meV_per_atom": 69}, "notes_on_the_results": {"notes": ["By their coarse meshes of k-points, the list's energies can be several meV off.", "Spins are opposed in 2/3 of the Mn–Mn pairs at 2.66 Å and in none at 2.70 Å. The spins form (100) layers 2.3 Å apart, two up and two down.", "This is the lowest state found from 30 collinear starts. The list's distances and energies, per Mn, are from rougher runs with fewer k-points, on one structure close to the final one. With the two compared states relaxed and with the full k-points, this state lies 66 meV per Mn below parallel spins. The list leaves out further states, from −0.3 up.", "By our own fit to the orders' energies, the couplings compete. So a non-collinear order, which this search leaves out, is likely to be lower.", "In its magnetic order, a distortion shifts atoms by up to 0.10 Å, which is averaged out in the structure that is given."]}}